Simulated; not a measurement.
{"formula": "Ca4Ni2RuC5", "space_group": "C2/m", "property": "magnetic moments under pressure", "method": {"name": "r²SCAN, from cells of slightly less and more volume with the shape and atoms relaxed, at 0 K", "program": "dft", "known_error": "In our tests of r²SCAN on three strongly magnetic metals, the net moment's fall with pressure was within 12% of the measured one in two of them, but three times too small in YFe₂, and in 29 crystals whose d ln m/d ln V was 1 or more, another meta-GGA found no magnetic order in half, and typically differed by a factor of two in the rest."}, "caution": "The crystal's structure or ground state is in some doubt; see the notes after the results.", "structure": {"cell": {"a": 11.036, "b": 3.902, "c": 9.69, "beta": 112.6}, "sites": [["Ca", "4i", 0.1, 0, 0.3946], ["Ca", "4i", 0.253, 0, 0.8374], ["Ni", "4i", 0.4593, 0, 0.166], ["Ru", "2a", 0, 0, 0], ["C", "2b", 0, 0.5, 0], ["C", "4i", 0.3276, 0, 0.3919], ["C", "4i", 0.3978, 0, 0.312]], "relaxed_in": "r²SCAN", "starting_structure": "a calculated one, made by putting other elements into a structure from the Materials Project or the Crystallography Open Database and relaxing it with the learned potential PET-OMat"}, "values": {"log_moment_slope_with_log_volume": null, "hydrostatic_bulk_modulus_GPa": 85.8}, "ground_state": {"method": "r²SCAN", "program": "dft", "energy_above_hull_meV_per_atom": 40, "magnetic_order": "ferromagnetic", "kind_of_order_is_decided_in_this_method": false}, "notes_on_the_results": {"notes": ["With 2% less and more volume (steps of 0.02 in ln V), and the shape and atoms relaxed, in the same magnetic order, the pressure changes by +1.79 and −1.64 GPa, which is a bulk modulus of 85.8 GPa. Each 1% of volume changes a by 0.26%, b by 0.26% and c by 0.39%, and the angles too.", "The moments are too weak for a slope, at 0.037 μB per atom. From the squeezed cell to the stretched one, the integral of the spin density's size is 0.033, 0.037 and 0.040 μB per atom.", "The remaining notes are on the crystal's structure and ground state.", "The magnetic order is undecided, since the lowest states are too close to rank with confidence. DFT often gives a metal weak moments that the real one lacks, so this one's may not be real."]}, "run_times": {"this_property": ["r²SCAN relaxation in a fixed cell, 7 runs (12 atoms, 540 k-points, spin-polarised): from 34 s (2 steps) to 2.3 min (6 steps) on 16 vCPUs, summing to 8.2 min."]}}